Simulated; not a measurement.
{"formula": "La8CoRhPd2", "space_group": "P2/m", "property": "plasma frequency and Fermi velocity", "method": {"name": "r²SCAN", "program": "The DFT code and BoltzTraP2 26.3.1", "known_error": "In our tests on 28 metals, its plasma frequencies missed the measured ones by 13% in the median and were mostly too high, most of all in the magnets Fe and FeSn, at 1.7 and 2.6 times the measured."}, "notes": ["BoltzTraP2 interpolated the bands from 3136 irreducible k-points. The sums over the Fermi surface are at 300 K, without spin–orbit coupling. The plasma frequency is Drude's, unscreened. All electrons are taken to have one mean free path λ, which isn't calculated. Correlations that make electrons heavier are left out.", "The remaining notes are on the crystal's structure and ground state.", "r²SCAN puts the magnetic metals Cr, Fe and Co too low in energy beside many of their compounds, so one that has been made can seem unstable, most of all where that element is among its competing phases."], "values": {"plasma_frequency_eV": 2.31, "rms_fermi_velocity_1e5_m_per_s": 2.84, "resistivity_times_mean_free_path_1e-16_ohm_m2": 28.0, "lowest_plasma_frequency_eV": 2.08, "highest_plasma_frequency_eV": 2.7, "resistivity_times_mean_free_path_along_best_axis_1e-16_ohm_m2": 20.9, "resistivity_times_mean_free_path_along_worst_axis_1e-16_ohm_m2": 34.6}, "structure": {"cell": {"a": 6.119, "b": 8.833, "c": 7.024, "beta": 95.21}, "sites": [["La", "2m", 0.3962, 0, 0.2385], ["La", "2n", 0.4065, 0.5, 0.2406], ["La", "4o", 0.1045, 0.2403, 0.7721], ["Co", "1a", 0, 0, 0], ["Rh", "1b", 0, 0.5, 0], ["Pd", "2l", 0.5, 0.2505, 0.5]], "relaxed_in": "r²SCAN", "starting_structure": "a calculated one from the Alexandria database"}, "ground_state": {"method": "r²SCAN", "program": "dft", "energy_above_hull_meV_per_atom": 88, "magnetic_order": "none"}, "notes_on_the_results": {"notes": ["The plasma frequency is 2.70 eV at 15° from the normal to the bc plane, 2.11 at 15° from c and 2.08 along b, with a root mean square of 2.31. On their own k-mesh, these sums have 0.80 states per eV and atom at the Fermi level.", "The resistivity times λ is 20.9 × 10⁻¹⁶ Ω m² at 17° from the normal to the bc plane, 32.9 at 17° from c and 34.6 along b, with a harmonic mean of 28.0."]}, "run_times": {"this_property": ["r²SCAN single point with band energies, 12 runs (12 atoms, 120 k-points): from 22 s (bands at 73 k-points) to 69 s (bands at 1,046 k-points) on 16 vCPUs, summing to 8.4 min.", "BoltzTraP2, band interpolation and Boltzmann transport, 5 runs (12 atoms, 8 bands): from 2 s (73 irreducible k-points) to 61 s (3,136 irreducible k-points) on 4 vCPUs (Intel Xeon), summing to 76 s.", "Together these used 2.3 vCPU-hours."]}}